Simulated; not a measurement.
{"formula": "Ag7PbP3S12", "space_group": "P2_1/c", "property": "a calculation that gave no result", "of": "relaxed structure and ground state", "method": {"name": "HSE06", "program": "VASP 6.6.1", "in_general": "The crystal is relaxed with density functional theory in VASP, a plane-wave PAW code, using HSE06, a hybrid functional with a quarter of exact exchange at short range, with spin. DFT starts from a learned potential's guess (PET-MAD or PET-OMat) where that lies near the starting structure, and from the starting structure too where the guess goes far. A few collinear magnetic orders are tried wherever a moment survives, and the relaxation keeps the starting symmetry unless such an order lowers it. All this is at 0 K, for perfectly ordered crystals, without zero-point energy, spin–orbit coupling, a Hubbard U or long-range dispersion forces. VASP gives the energies, forces and stresses, and our own optimiser moves the atoms and the cell, with the stress corrected for the finite cutoff."}, "notes": ["Its times may leave out other runs that it had begun."], "structure": {"relaxed_in": null, "starting_structure": "a measured one from the Crystallography Open Database", "before_relaxation": {"space_group": "P2_1/c", "cell": {"a": 10.74, "b": 9.899, "c": 21.078, "beta": 118.68}, "sites": [["Ag", "4e", 0.0198, 0.1054, 0.4298], ["Ag", "4e", 0.0321, 0.6089, 0.5712], ["Ag", "4e", 0.3215, 0.1099, 0.2414], ["Ag", "4e", 0.3365, 0.6953, 0.0858], ["Ag", "4e", 0.3581, 0.6426, 0.9187], ["Ag", "4e", 0.3824, 0.5097, 0.5307], ["Ag", "4e", 0.3886, 0.1053, 0.7566], ["Pb", "4e", 0.0662, 0.5434, 0.2809], ["P", "4e", 0.0272, 0.7434, 0.417], ["P", "4e", 0.3133, 0.7493, 0.732], ["P", "4e", 0.3305, 0.2486, 0.4052], ["S", "4e", 0.0863, 0.2434, 0.6935], ["S", "4e", 0.1126, 0.2418, 0.0444], ["S", "4e", 0.115, 0.2376, 0.3516], ["S", "4e", 0.1424, 0.567, 0.4332], ["S", "4e", 0.173, 0.6031, 0.9599], ["S", "4e", 0.1973, 0.7095, 0.7837], ["S", "4e", 0.2389, 0.5788, 0.1696], ["S", "4e", 0.286, 0.5947, 0.66], ["S", "4e", 0.3788, 0.0693, 0.8726], ["S", "4e", 0.4021, 0.2494, 0.0137], ["S", "4e", 0.4211, 0.092, 0.3771], ["S", "4e", 0.4795, 0.2376, 0.1927]]}}, "notes_on_the_results": {"notes": ["It was stopped before it finished."]}, "run_times": {"this_calculation": ["The learned potential PET-MAD, first guess at the structure, which DFT may not use (92 atoms): 18 s on 4 vCPUs (Intel Xeon).", "VASP, r²SCAN single point, 2 runs (92 atoms, 4 k-points, spin-polarised, light settings): 65 to 67 min each on 16 vCPUs (AMD EPYC).", "VASP, r²SCAN single point (92 atoms, 12 k-points): 66 min on 32 vCPUs (AMD EPYC).", "The learned potential PET-OMat, finite-difference Hessian to precondition DFT's relaxation, 3 runs (92 atoms): 29 to 41 s each on 4 vCPUs, summing to 1.7 min.", "VASP, r²SCAN relaxation, 2 runs (92 atoms, 4 k-points, 4 steps): 75 min to 2.0 h each on 32 vCPUs (AMD EPYC).", "VASP, HSE06 relaxation, unfinished (92 atoms, 1 k-point): 10 h on 32 vCPUs (AMD EPYC).", "Together these used 494 vCPU-hours."]}}